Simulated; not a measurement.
{"formula": "Sc3Zr2Sb3", "space_group": "P6_3/mcm", "property": "relaxed structure and formation energy", "method": {"name": "r²SCAN", "program": "dft", "known_error": "On compounds other than oxides and halides in our tests, it missed measured formation enthalpies by 0.06 eV per atom and volumes by 1.6% on average. Its competing phases and elements may have used any of our builds. Put on one zero, their energies agreed within 0.13 meV per atom in nine of ten, but about one magnetic run in fifty ended in another state."}, "notes": ["A learned potential took the relaxation's first steps, and DFT finished it. No distortion of lower symmetry was looked for, except any that an order of spins or orbitals brings, so the crystal may be unstable against one.", "The values with spin–orbit coupling rest on a further run, with no atom moved. All the others leave it out.", "The hull is built from a list of measured and predicted phases of these elements, in the same method. Most of those were relaxed by a learned potential and then loosely by DFT, which in a few left the potential's cell as it was.", "In our tests the cohesive energies of 22 transition metals missed by 0.4 eV per atom on average, and a compound carries its elements' errors in proportion.", "The states at the Fermi level are averaged over about 0.1 eV.", "Our list of phases has no other structure of this formula, so none was compared."], "structure": {"cell": {"a": 8.508, "c": 5.831}, "sites": [["Sc", "6g", 0.256, 0, 0.25], ["Zr", "4d", "1/3", "2/3", 0], ["Sb", "6g", 0.6182, 0, 0.25]], "relaxed_in": "r²SCAN", "before_relaxation": {"source": "a calculated one from the Alexandria database", "space_group": "P6_3/mcm", "cell": {"a": 8.512, "c": 5.862}, "sites": [["Sc", "6g", 0.2544, 0, 0.25], ["Zr", "4d", "1/3", "2/3", 0], ["Sb", "6g", 0.6163, 0, 0.25]]}}, "values": {"formation_energy_eV_per_atom": -0.923, "energy_above_hull_meV_per_atom": 0, "cohesive_energy_eV_per_atom": 4.81, "band_gap_eV": 0.0, "states_at_fermi_level_per_eV_per_atom": 0.52, "unenhanced_sommerfeld_coefficient_mJ_per_K2_per_mol_of_atoms": 1.22, "density_g_per_cm3": 6.2, "volume_Å3_per_atom": 22.85, "magnetic_order": "none", "formation_energy_with_spin_orbit_eV_per_atom": -0.922, "band_gap_with_spin_orbit_eV": 0.0, "states_at_fermi_level_with_spin_orbit_per_eV_per_atom": 0.52, "dimensions_of_bonding": 3, "is_polar": false, "nearest_neighbours_Å": {"Sc–Sb": 2.87, "Zr–Zr": 2.92}, "neighbours": {"Sc": "5 Sb (2 at 2.87, 1 at 3.08 and 2 at 3.11 Å), 4 Zr at 3.53 Å and 4 Sc at 3.64 Å", "Zr": "2 Zr at 2.92 Å, 6 Sb at 3.03 Å and 6 Sc at 3.53 Å", "Sb": "5 Sc (2 at 2.87, 1 at 3.08 and 2 at 3.11 Å) and 4 Zr at 3.03 Å"}, "shortest_distances_of_other_pairs_Å": {"Sb–Sb": 3.54}, "lowest_mixture_of_other_formulas": [{"formula": "Sc5Zr5Sb6", "space_group": "Amm2", "share_of_atoms": 0.8, "formation_energy_eV_per_atom": -0.905, "structure_is_from": "Alexandria"}, {"formula": "Sc5Sb3", "space_group": "Pnma", "share_of_atoms": 0.2, "formation_energy_eV_per_atom": -0.973, "structure_is_from": "the Materials Project"}], "energy_above_that_mixture_meV_per_atom": -4}, "notes_on_the_results": {"notes": ["The formation energy is relative to hcp Sc (ferromagnetic in r²SCAN, unlike the real metal; the moments lower that metal by about 40 meV per Sc atom), ω-Zr (lower in r²SCAN than its usual form) and rhombohedral Sb.", "The relaxed crystal is itself among the listed phases, one from Alexandria.", "No lower state came from starting with parallel or opposed spins."]}, "run_times": {"relaxation_and_ground_state": ["The learned potential PET-MAD, first guess at the structure, which DFT may not use (16 atoms): 13 s on 4 vCPUs (Intel Xeon).", "r²SCAN single point, 9 runs (16 atoms): from 17 s to 55 s (both of those: 96 k-points, spin-polarised, light settings) on 4 vCPUs, summing to 5.0 min.", "r²SCAN single point, 2 runs (32 atoms, 48 k-points, spin-polarised, light settings): 25 to 28 s each on 16 vCPUs.", "r²SCAN relaxation (16 atoms, 175 k-points, 5 steps): 29 s on 16 vCPUs (Intel Xeon).", "r²SCAN single point with band energies (16 atoms, 175 k-points, bands at 78 k-points): 71 s on 4 vCPUs (AMD EPYC).", "r²SCAN single point with density of states (16 atoms, 80 k-points, 640-point k-mesh for the density of states): 13 s on 16 vCPUs (AMD EPYC).", "r²SCAN+SOC single point with density of states (16 atoms, 80 k-points, 640-point k-mesh for the density of states): 4 s on one H100 GPU.", "Together these used 51 vCPU-minutes and 4 s of an H100."]}}